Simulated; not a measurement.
{"series": "Ions by the loss of X from BI2X, in the gas", "what_changes": "the ligand X", "about": "These values are gathered from the members' own records, and the series may have further members that aren't given here. A pair of members is compared in the methods that have both. The methods disagree on it if two put it in opposite orders, each by more than any stated margin, and it's otherwise too close to tell if one is within that margin. Signs are counted likewise. A percentage is null where the mean size is within the margin. Agreement between methods doesn't show that they're right.", "quantities": [{"quantity": "the threshold at 0 K of dissociative attachment, with the electron on what is lost, in eV", "methods_and_checks": ["A threshold is the least energy that an electron has to bring for the parts at rest, with no barrier or resonance calculated, and a negative one means that the step gives out energy. Single points in PySCF, in a triple-zeta basis with diffuse functions (quadruple zeta for CCSD(T)), on ωB97X-D3(BJ) structures, with a shared spin–orbit shift and, unless the value is vertical, zero-point energy. A member may never have been made. Each ion has the lowest form that any start reached. Other isomers weren't searched for, and may lie lower. Thresholds of attachment aren't checked against measurements."], "members": [{"member": "e⁻ + BHI2 → BI2 + H⁻ (X = H)", "ωB97M-V": 3.62, "PBE0-D3(BJ)": 3.55, "r²SCAN-D4": 3.39, "B2GP-PLYP-D3(BJ)": 3.72, "CCSD(T)": 3.56}, {"member": "e⁻ + BMeI2 → BI2 + CH3⁻ (X = Me)", "ωB97M-V": 4.43, "PBE0-D3(BJ)": 4.35, "r²SCAN-D4": 4.14, "B2GP-PLYP-D3(BJ)": 4.34, "CCSD(T)": 4.25}, {"member": "e⁻ + BFI2 → BI2 + F⁻ (X = F)", "ωB97M-V": 3.67, "PBE0-D3(BJ)": 3.5, "r²SCAN-D4": 3.44, "B2GP-PLYP-D3(BJ)": 3.48, "CCSD(T)": 3.5}, {"member": "e⁻ + BClI2 → BI2 + Cl⁻ (X = Cl)", "ωB97M-V": 1.47, "PBE0-D3(BJ)": 1.37, "r²SCAN-D4": 1.23, "B2GP-PLYP-D3(BJ)": 1.38, "CCSD(T)": 1.35}, {"member": "e⁻ + BBrI2 → BI2 + Br⁻ (X = Br)", "ωB97M-V": 0.96, "PBE0-D3(BJ)": 0.87, "r²SCAN-D4": 0.72, "B2GP-PLYP-D3(BJ)": 0.9, "CCSD(T)": 0.83}], "agreement": {"margin": 0.05, "all methods": {"on_each_member's_sign": {"agree": 5, "disagree": 0}, "on_each_pair's_order": {"agree": 9, "disagree": 0, "too_close_to_tell": 1}}, "PBE0-D3(BJ) against ωB97M-V": {"on_each_member's_sign": {"agree": 5, "disagree": 0}, "on_each_pair's_order": {"agree": 9, "disagree": 0, "too_close_to_tell": 1}, "mean_difference": -0.102, "mean_absolute_difference_as_percent_of_the_mean_size": 3.6, "mean_absolute_difference_in_changes_between_members_as_percent_of_their_mean_size": 2.4}, "r²SCAN-D4 against ωB97M-V": {"on_each_member's_sign": {"agree": 5, "disagree": 0}, "on_each_pair's_order": {"agree": 9, "disagree": 0, "too_close_to_tell": 1}, "mean_difference": -0.246, "mean_absolute_difference_as_percent_of_the_mean_size": 8.7, "mean_absolute_difference_in_changes_between_members_as_percent_of_their_mean_size": 1.4}, "B2GP-PLYP-D3(BJ) against ωB97M-V": {"on_each_member's_sign": {"agree": 5, "disagree": 0}, "on_each_pair's_order": {"agree": 9, "disagree": 0, "too_close_to_tell": 1}, "mean_difference": -0.066, "mean_absolute_difference_as_percent_of_the_mean_size": 3.7, "mean_absolute_difference_in_changes_between_members_as_percent_of_their_mean_size": 6.7}, "CCSD(T) against ωB97M-V": {"on_each_member's_sign": {"agree": 5, "disagree": 0}, "on_each_pair's_order": {"agree": 9, "disagree": 0, "too_close_to_tell": 1}, "mean_difference": -0.132, "mean_absolute_difference_as_percent_of_the_mean_size": 4.7, "mean_absolute_difference_in_changes_between_members_as_percent_of_their_mean_size": 3.2}}}, {"quantity": "the threshold at 0 K of dissociative ionisation, in eV", "methods_and_checks": ["A threshold is the least energy that an electron has to bring for the parts at rest, with no barrier or resonance calculated, and a negative one means that the step gives out energy. Single points in PySCF, in a triple-zeta basis with diffuse functions (quadruple zeta for CCSD(T)), on ωB97X-D3(BJ) structures, with a shared spin–orbit shift and, unless the value is vertical, zero-point energy. A member may never have been made. Each ion has the lowest form that any start reached. Other isomers weren't searched for, and may lie lower. The check that follows covers only the members that are marked as within it. On 16 measured thresholds of dissociative ionisation (of halomethanes, three hydrides and three carbonyls), ωB97M-V is off by a mean of 0.25 eV (2.1%), which passes the limit of 3% that was set beforehand, as do its trends."], "members": [{"member": "e⁻ + BHI2 → BI2⁺ + H + 2 e⁻ (X = H)", "ωB97M-V": 11.12, "PBE0-D3(BJ)": 11.02, "r²SCAN-D4": 10.98, "B2GP-PLYP-D3(BJ)": 10.94, "CCSD(T)": 11.08}, {"member": "e⁻ + BMeI2 → BI2⁺ + CH3 + 2 e⁻ (X = Me)", "ωB97M-V": 11.22, "PBE0-D3(BJ)": 11.16, "r²SCAN-D4": 10.92, "B2GP-PLYP-D3(BJ)": 11.01, "CCSD(T)": 11.1}, {"member": "e⁻ + BFI2 → BI2⁺ + F + 2 e⁻ (X = F)", "ωB97M-V": 13.75, "PBE0-D3(BJ)": 13.61, "r²SCAN-D4": 13.64, "B2GP-PLYP-D3(BJ)": 13.55, "CCSD(T)": 13.64}, {"member": "e⁻ + BClI2 → BI2⁺ + Cl + 2 e⁻ (X = Cl)", "ωB97M-V": 11.79, "PBE0-D3(BJ)": 11.78, "r²SCAN-D4": 11.71, "B2GP-PLYP-D3(BJ)": 11.61, "CCSD(T)": 11.67}, {"member": "e⁻ + BBrI2 → BI2⁺ + Br + 2 e⁻ (X = Br)", "ωB97M-V": 10.93, "PBE0-D3(BJ)": 11.02, "r²SCAN-D4": 10.96, "B2GP-PLYP-D3(BJ)": 10.85, "CCSD(T)": 10.88}], "agreement": {"margin": 0.05, "all methods": {"on_each_member's_sign": {"agree": 5, "disagree": 0}, "on_each_pair's_order": {"agree": 7, "disagree": 1, "too_close_to_tell": 2}}, "PBE0-D3(BJ) against ωB97M-V": {"on_each_member's_sign": {"agree": 5, "disagree": 0}, "on_each_pair's_order": {"agree": 9, "disagree": 0, "too_close_to_tell": 1}, "mean_difference": -0.044, "mean_absolute_difference_as_percent_of_the_mean_size": 0.7, "mean_absolute_difference_in_changes_between_members_as_percent_of_their_mean_size": 8.7}, "r²SCAN-D4 against ωB97M-V": {"on_each_member's_sign": {"agree": 5, "disagree": 0}, "on_each_pair's_order": {"agree": 7, "disagree": 1, "too_close_to_tell": 2}, "mean_difference": -0.12, "mean_absolute_difference_as_percent_of_the_mean_size": 1.1, "mean_absolute_difference_in_changes_between_members_as_percent_of_their_mean_size": 11.4}, "B2GP-PLYP-D3(BJ) against ωB97M-V": {"on_each_member's_sign": {"agree": 5, "disagree": 0}, "on_each_pair's_order": {"agree": 10, "disagree": 0}, "mean_difference": -0.17, "mean_absolute_difference_as_percent_of_the_mean_size": 1.4, "mean_absolute_difference_in_changes_between_members_as_percent_of_their_mean_size": 4.4}, "CCSD(T) against ωB97M-V": {"on_each_member's_sign": {"agree": 5, "disagree": 0}, "on_each_pair's_order": {"agree": 9, "disagree": 0, "too_close_to_tell": 1}, "mean_difference": -0.088, "mean_absolute_difference_as_percent_of_the_mean_size": 0.7, "mean_absolute_difference_in_changes_between_members_as_percent_of_their_mean_size": 3.6}}}, {"quantity": "the threshold at 0 K of dissociative attachment, with the electron on what remains, in eV", "methods_and_checks": ["A threshold is the least energy that an electron has to bring for the parts at rest, with no barrier or resonance calculated, and a negative one means that the step gives out energy. Single points in PySCF, in a triple-zeta basis with diffuse functions (quadruple zeta for CCSD(T)), on ωB97X-D3(BJ) structures, with a shared spin–orbit shift and, unless the value is vertical, zero-point energy. A member may never have been made. Each ion has the lowest form that any start reached. Other isomers weren't searched for, and may lie lower. Thresholds of attachment aren't checked against measurements."], "members": [{"member": "e⁻ + BHI2 → BI2⁻ + H (X = H)", "ωB97M-V": 2.42, "PBE0-D3(BJ)": 2.41, "r²SCAN-D4": 2.4, "B2GP-PLYP-D3(BJ)": 2.48, "CCSD(T)": 2.32}, {"member": "e⁻ + BMeI2 → BI2⁻ + CH3 (X = Me)", "ωB97M-V": 2.52, "PBE0-D3(BJ)": 2.55, "r²SCAN-D4": 2.34, "B2GP-PLYP-D3(BJ)": 2.55, "CCSD(T)": 2.34}, {"member": "e⁻ + BFI2 → BI2⁻ + F (X = F)", "ωB97M-V": 5.05, "PBE0-D3(BJ)": 5.0, "r²SCAN-D4": 5.06, "B2GP-PLYP-D3(BJ)": 5.09, "CCSD(T)": 4.89}, {"member": "e⁻ + BClI2 → BI2⁻ + Cl (X = Cl)", "ωB97M-V": 3.1, "PBE0-D3(BJ)": 3.17, "r²SCAN-D4": 3.13, "B2GP-PLYP-D3(BJ)": 3.14, "CCSD(T)": 2.91}, {"member": "e⁻ + BBrI2 → BI2⁻ + Br (X = Br)", "ωB97M-V": 2.23, "PBE0-D3(BJ)": 2.41, "r²SCAN-D4": 2.37, "B2GP-PLYP-D3(BJ)": 2.39, "CCSD(T)": 2.13}], "agreement": {"margin": 0.05, "all methods": {"on_each_member's_sign": {"agree": 5, "disagree": 0}, "on_each_pair's_order": {"agree": 7, "disagree": 1, "too_close_to_tell": 2}}, "PBE0-D3(BJ) against ωB97M-V": {"on_each_member's_sign": {"agree": 5, "disagree": 0}, "on_each_pair's_order": {"agree": 9, "disagree": 0, "too_close_to_tell": 1}, "mean_difference": 0.044, "mean_absolute_difference_as_percent_of_the_mean_size": 2.2, "mean_absolute_difference_in_changes_between_members_as_percent_of_their_mean_size": 8.5}, "r²SCAN-D4 against ωB97M-V": {"on_each_member's_sign": {"agree": 5, "disagree": 0}, "on_each_pair's_order": {"agree": 7, "disagree": 1, "too_close_to_tell": 2}, "mean_difference": -0.004, "mean_absolute_difference_as_percent_of_the_mean_size": 2.5, "mean_absolute_difference_in_changes_between_members_as_percent_of_their_mean_size": 10.9}, "B2GP-PLYP-D3(BJ) against ωB97M-V": {"on_each_member's_sign": {"agree": 5, "disagree": 0}, "on_each_pair's_order": {"agree": 10, "disagree": 0}, "mean_difference": 0.066, "mean_absolute_difference_as_percent_of_the_mean_size": 2.2, "mean_absolute_difference_in_changes_between_members_as_percent_of_their_mean_size": 4.4}, "CCSD(T) against ωB97M-V": {"on_each_member's_sign": {"agree": 5, "disagree": 0}, "on_each_pair's_order": {"agree": 9, "disagree": 0, "too_close_to_tell": 1}, "mean_difference": -0.146, "mean_absolute_difference_as_percent_of_the_mean_size": 4.8, "mean_absolute_difference_in_changes_between_members_as_percent_of_their_mean_size": 4.1}}}]}